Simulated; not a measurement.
{"formula": "AgScP2Se6", "space_group": "P-31c", "property": "point defect", "of": {"defect": "I on Se's site"}, "method": {"name": "HSE06 supercell at one k-point, with the atoms held where r²SCAN+rVV10 left them after a search in PBEsol, and corrected for its size", "program": "VASP 6.6.1, with our DFT code for the band gap and the permittivities, and pydefect 0.10.1 for the correction", "known_error": "Twenty donors' levels were 0.13 eV from measured ones on average, but the eight deeper than 0.1 eV were 0.3 off and the worst 1.2."}, "notes": ["Charges from +1 to −1 were calculated, in a supercell of 60 atoms whose images lie 11.2 Å apart. There, at one mean-value k-point, away from Γ, VASP relaxed twelve defect structures with PBEsol, and then, with r²SCAN+rVV10, the best at each charge that the defect held. A relaxation stops, often at its first step in the second functional, once it is predicted to gain under 4 meV more in the first or 8 meV in the second, and that gain is counted. One that runs out of steps may have up to 50 meV left. The size correction (after Kumagai and Oba) uses a static permittivity of 6.2 to 14.7 by axis.", "Only the nearest neighbours are listed, so longer bonds may be left out.", "The remaining notes are on the crystal's structure and ground state.", "r²SCAN+rVV10 puts Cu's and Ag's filled d levels too high, so such a compound's gap is typically 0.6 to 1.1 eV too narrow, and can close."], "structure": {"cell": {"a": 6.465, "c": 13.42}, "sites": [["Ag", "2c", "1/3", "2/3", 0.25], ["Sc", "2a", 0, 0, 0.25], ["P", "4f", "1/3", "2/3", 0.6668], ["Se", "12i", 0.0212, 0.3308, 0.6194]], "relaxed_in": "r²SCAN+rVV10", "starting_structure": "a calculated one from the Materials Project"}, "values": {"host_band_gap_eV": 2.39, "stable_charges": [1, -1], "further_charges_may_be_stable": true, "transition_levels": [{"charges": "+1/-1", "above_valence_band_eV": 1.19, "below_conduction_band_eV": 1.2}]}, "ground_state": {"method": "r²SCAN+rVV10", "program": "our DFT code", "energy_above_hull_meV_per_atom": 0, "magnetic_order": "none"}, "notes_on_the_results": {"notes": ["VASP then ran HSE06 on three of the defect's structures and on the perfect cell, with the atoms held. Those are the states that were stable in r²SCAN or might become so, and the hybrid hasn't tested any other charge. The valence-band top is the perfect cell's highest level, moved by r²SCAN's step from its k-point to the true top, and the gap of 2.4 eV is HSE06's by our DFT code.", "As the Fermi level rises through the gap, the defect's charge goes from +1 to −1. (+1/−1) lies 1.19 eV above the valence-band top and 1.20 eV below the conduction-band bottom. It takes more than one electron at once, but there the charge 0 lies 0.07 eV higher, so near that a negative U isn't shown.", "Counting from the valence-band top, the study from r²SCAN+rVV10's energies, in the same gap, has (+1/−1) at 1.11 eV.", "At a charge of +1, it has 1 P at 2.52 Å and 1 Sc at 2.97 Å, where Se had 1 P at 2.19 Å and 1 Sc at 2.72 Å. At a charge of −1, it has 1 Sc at 2.76 Å and 1 Ag at 3.00 Å, where Se had 1 P at 2.19 Å, 1 Sc at 2.72 Å and 1 Ag at 2.89 Å (of which 1 P is now 3.58 Å away), and one P atom has moved 1.3 Å away from the defect's site."]}, "run_times": {"this_property": ["Our DFT code, r²SCAN single point, 2 runs (20 atoms): 22 s (32 k-points) and 36 s (108 k-points) on 4 vCPUs (AMD EPYC).", "Our DFT code, r²SCAN single point with band energies, 3 runs (20 atoms, 32 k-points): from 12 s (bands at 40 k-points) to 18 s (bands at 45 k-points) on 16 vCPUs (AMD EPYC), summing to 43 s.", "Our DFT code, r²SCAN single point with band energies (20 atoms, 48 k-points, bands at 4 k-points): 37 s on 4 vCPUs (AMD EPYC).", "Our DFT code, HSE06 single point with band energies (20 atoms, 32 k-points, bands at 3 k-points): 3.2 min on 16 vCPUs (AMD EPYC).", "Our DFT code, r²SCAN DFPT Γ-point phonons, permittivity and Born charges with their ground state (20 atoms, 48 k-points, further k-points of its own for the field's response): 2.1 min on 16 vCPUs (AMD EPYC).", "pydefect, finite-size charge corrections, 13 runs: 2 to 3 s each on 4 vCPUs, summing to 33 s.", "Its runs, timed or not, include those on the perfect crystal, and the semilocal search for the defect's structures."]}}